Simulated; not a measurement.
{"property": "adsorption energy", "adsorbate": "Ta(NtBu)(NEt2)3", "adsorbate_name": "(tert-butylimido)tris(diethylamido)tantalum", "adsorbate_formula": "C16H39N4Ta", "surface": "bare bixbyite Y₂O₃(111)", "series": ["Adsorption of compounds of Ta on bare bixbyite Y₂O₃(111), changing the ligands", "Adsorption of Ta(NtBu)(NEt2)3 on bare oxides, changing the oxide", "Adsorption of Ta(NtBu)(NEt2)3 on bixbyite Y₂O₃(111), changing how the surface is ended"], "definition": "The energy of the slab with one adsorbate, less those of the relaxed clean slab and the free adsorbate, so that a negative one means binding. It has no zero-point, thermal or spin–orbit term.", "method": "Plane-wave PAW DFT, with a dipole correction and Gaussian smearing of 0.01 eV, extrapolated to none. r²SCAN+rVV10 relaxed the slabs at a cutoff of 570 eV with the Γ point. rev-vdW-DF2, RPBE-D3, HSE06-D3 and ωB97M-V are self-consistent single points on those structures, at 510 eV (570 for ωB97M-V). D3 is the dftd3 library's, with zero damping for RPBE and Becke–Johnson damping for HSE06. The free adsorbate is in a box, at Γ, relaxed from a conformer that the learned potential OrbMol chose. The DFT code's cutoffs are the middle of a smooth edge, and its single points have its search for lower electronic states. The slab's runs have no spin, and that with the adsorbate was tested for a magnetic state.", "slab": "The slab was cut from the bulk crystal, with 3 trilayers, of which the lowest is held. Its back is bare and relaxed. Its cell has 72 O and 48 Y, and one adsorbate on one side, which is 0.52 per nm².", "search": "The learned potential PET-MAD with D3 and another learned potential proposed poses from 240 starts and 48 further moves. DFT took a few steps in 10 trials, and went on to relax 3. The search was for the whole molecule, and didn't look for its reactions, whose products may lie much lower. Starts were put in contact, so a barrier may lie between the gas and a structure here.", "known_errors": "Against 25 measured energies of small molecules on bare MgO, TiO₂ and ZnO, r²SCAN+rVV10 passed our check. It missed them by 0.12 eV on average (20% of their mean), always binding too strongly, and changes between like cases by 0.08 eV (23%). The other methods' errors in the energies were 9% in rev-vdW-DF2, 17% in RPBE-D3, 24% in HSE06-D3 and 19% in ωB97M-V. None of those adsorbates had Ta, so this case counts as unchecked. In 76 adsorptions of molecules on silicon and, less often, its oxide and nitride, mostly weak ones, the mean differences from our values corrected to CCSD(T) were 8% (0.05 eV) for r²SCAN+rVV10, 10% for rev-vdW-DF2, 12% for ωB97M-V, 15% for RPBE-D3 and 17% for HSE06-D3. In 70 random cases, two searches that were at least as thorough as this one differed by over 0.05 eV in five (by up to 1.2 eV, or about 50%), and in a sixth only one of them found a minimum with the molecule whole. So a lower structure is missed in a few per cent or more. In 25 cases, 1.3 to 2 times the area moved the energy by 0.02 eV on average (1%), and 0.19 at most. In 27 cases on nine crystalline faces, a slab half as thick again moved it by 0.01 eV on average (1%) and 0.08 at most, but on rutile TiO₂(110) the thickness moved it by up to 0.3 eV (12%).", "adsorption_energy_eV": {"r²SCAN+rVV10": -2.9, "rev-vdW-DF2": -2.33, "RPBE-D3": -2.47, "HSE06-D3": -3.25, "ωB97M-V": -3.17}, "agreement": "The 5 functionals agree on the sign. They span 0.92 eV, or 32% of r²SCAN+rVV10's value.", "log10_of_the_desorption_rate_per_s": {"about": "Only an estimate, which takes the binding energy for the barrier. Its prefactor of 1e16 per second is assumed, and could be off by two or three powers of ten. Each 0.1 eV of error in the energy is about another, and r²SCAN+rVV10 mostly binds too strongly, so the true rate is probably higher, and may lie outside the range. A reaction may come first.", "150 °C": {"r²SCAN+rVV10": -19, "range_over_the_functionals": [-23, -12]}, "300 °C": {"r²SCAN+rVV10": -10, "range_over_the_functionals": [-13, -4]}}, "in_r²SCAN+rVV10": {"geometry": {"about": "A bond here is a distance within 0.4 Å of the sum of two covalent radii, or 0.3 Å with H.", "binding": "Its Ta is bonded to 1 O of the surface; 2 of its N are each bonded to 1 Y of the surface.", "bonds_to_the_surface": {"adsorbate Ta (which had bonds to 4 N) to surface O (which had bonds to 3 Y)": {"ang": [2.19], "bond_index_ICOBI": [0.45]}, "adsorbate N (which had bonds to 2 C and 1 Ta) to surface Y (which had bonds to 5 O)": {"ang": [2.51, 2.55], "bond_index_ICOBI": [0.3, 0.3]}}, "height_of_its_lowest_N_over_the_outermost_O_ang": 1.27, "its_most_changed_bonds_free_and_adsorbed_ang": {"Ta–N": [[2.0, 2.185], [2.015, 2.181], [1.782, 1.808], [1.984, 1.972]], "C–H": [[1.101, 1.123], [1.101, 1.09], [1.097, 1.107], [1.092, 1.099]], "C–N": [[1.461, 1.483], [1.46, 1.472], [1.434, 1.444], [1.459, 1.469]]}, "largest_move_in_the_slab_but_for_H_ang": {"O": 0.46}, "shortest_distance_to_its_periodic_images_ang": 5.62}, "parts_of_the_energy_eV": {"straining_the_slab": 0.75, "straining_the_adsorbate": 1.98, "between_its_periodic_images_without_the_slab": -0.01, "joining_the_two_in_those_shapes": -5.62}, "rVV10's_term_within_the_whole_eV": -1.29, "bader_charges_e": {"net_on_the_adsorbate's_atoms": -0.16, "at_its_closest_bonds_before_and_after": {"adsorbate Ta (which had bonds to 4 N)": [2.5, 2.56], "surface O (which had bonds to 3 Y)": [-1.46, -1.45], "adsorbate N (which had bonds to 2 C and 1 Ta)": [-1.25, -1.25], "surface Y (which had bonds to 5 O)": [2.17, 2.18]}}, "dipole_of_the_free_adsorbate_debye": 1.63, "shift_of_the_vacuum_level_on_adsorption_eV": -0.32, "other_relaxed_structures": [{"binding": "Its Ta is bonded to 1 O of the surface; 2 of its N are each bonded to 1 Y of the surface; 1 of its C is bonded to 1 Y of the surface.", "closest_bonds": ["adsorbate Ta (which had bonds to 4 N) to surface O (which had bonds to 3 Y), 2.09 Å", "adsorbate N (which had bonds to 2 C and 1 Ta) to surface Y (which had bonds to 5 O), 2.55 Å"], "energy_from_the_same_zero_eV": -2.86}], "structure": {"about": "In Å, from the slab's nearest atom, with z along the outward normal.", "cell_ang": [[14.966, 0.0, 0.0], [-7.483, 12.961, 0.0], [0.0, 0.0, 32.0]], "adsorbate": ["Ta 0.21 0.77 2.04", "C 1.96 2.76 5.12", "C 0.52 2.77 4.58", "C -0.42 2.25 5.68", "C 0.13 4.24 4.29", "N 0.41 1.92 3.42", "H 2.31 1.73 5.26", "H 2.01 3.28 6.08", "H 2.64 3.26 4.43", "H -0.34 2.87 6.57", "H -0.18 1.22 5.94", "H -1.46 2.28 5.33", "H -0.90 4.32 3.97", "H 0.77 4.68 3.53", "H 0.25 4.83 5.20", "C 1.58 -2.27 4.72", "C 0.64 -1.10 4.47", "N 0.26 -0.91 3.06", "C -0.21 -2.16 2.43", "C -1.32 -2.88 3.17", "H 2.45 -2.24 4.07", "H 1.09 -3.24 4.56", "H 1.92 -2.24 5.75", "H 1.11 -0.17 4.79", "H -0.26 -1.22 5.08", "H 0.64 -2.83 2.27", "H -0.61 -1.91 1.44", "H -1.02 -3.24 4.15", "H -1.62 -3.75 2.58", "H -2.20 -2.25 3.31", "C -2.89 0.34 3.69", "C -2.74 0.39 2.17", "N -1.83 1.43 1.62", "C -2.32 2.73 2.05", "C -1.65 3.88 1.32", "H -3.55 -0.48 3.96", "H -3.35 1.26 4.07", "H -1.93 0.20 4.19", "H -3.73 0.52 1.73", "H -2.39 -0.59 1.80", "H -3.41 2.79 1.88", "H -2.18 2.88 3.13", "H -1.78 3.76 0.24", "H -2.06 4.85 1.61", "H -0.57 3.90 1.54", "C 2.45 3.57 1.39", "C 3.06 2.23 1.72", "N 2.23 1.11 1.29", "C 3.04 -0.12 1.32", "C 3.81 -0.37 2.61", "H 3.14 4.39 1.63", "H 1.54 3.73 1.96", "H 2.18 3.63 0.33", "H 3.26 2.18 2.80", "H 4.04 2.16 1.22", "H 2.39 -0.98 1.11", "H 3.80 -0.06 0.49", "H 4.22 -1.39 2.60", "H 4.65 0.32 2.73", "H 3.15 -0.27 3.47"], "nearest_atoms_of_the_slab": ["O 0.00 0.00 0.00", "O -1.64 -2.85 -0.34", "O -3.67 -0.06 -0.60", "O 1.96 -3.14 0.01", "Y 1.71 1.10 -1.17", "Y -1.84 1.16 -0.91", "O 2.26 5.53 -1.40", "O -2.02 5.31 -1.80", "Y 0.08 4.84 -1.23", "Y 4.13 4.31 -1.26", "Y -3.99 4.70 -0.86", "O 0.01 2.58 -1.36", "Y 0.34 -2.12 -1.05", "Y 3.81 -2.36 -0.89", "O 3.65 2.10 -1.46", "O -3.41 2.59 -1.59", "O 5.34 -0.84 -1.66", "O 5.96 3.39 -0.45", "Y 5.80 1.31 -1.05", "O 2.24 -0.97 -1.77", "O -3.74 6.68 0.02", "Y -5.35 1.38 -0.82", "O -5.76 3.47 -0.31", "Y -3.68 -2.25 -0.86", "O -0.03 6.88 -0.44", "Y -1.45 -5.03 -0.91", "O 5.75 -3.28 -0.30", "Y -2.03 7.59 -1.04"]}}, "orbital_levels_from_the_vacuum_eV": {"about": "A thin slab's edges differ from a thick crystal's, and may be those of either face. An empty level within 1.2 eV of the vacuum is left out.", "r²SCAN+rVV10": {"clean_slab_over_the_whole_zone": {"highest_filled": -5.7, "lowest_empty": -2.19}, "free_adsorbate": {"highest_filled": -4.75}, "with_the_adsorbate_on_the_mesh": {"highest_filled": -5.0, "lowest_empty": -1.83, "shares_of_those_on_the_adsorbate": [0.94, 0.05]}}, "HSE06": {"clean_slab_over_the_whole_zone": {"highest_filled": -6.37, "lowest_empty": -1.99}, "free_adsorbate": {"highest_filled": -5.36}, "with_the_adsorbate_on_the_mesh": {"highest_filled": -5.59, "lowest_empty": -1.65, "shares_of_those_on_the_adsorbate": [0.94, 0.03]}}}, "runs_below": "They are those on the slab with its adsorbate, and any that ran out of memory. The references' had like inputs, and are left out with their warnings. The first steps were stopped after six on purpose, which the DFT code can call a failure.", "run_times": ["relaxations with a learned potential, and not DFT (180 atoms): 55 s on one shared H100.", "search for poses with the learned potential PET-MAD-S 1.6.0 and D3 (180 atoms): 3,553 s on 16 vCPUs (AMD EPYC).", "r²SCAN+rVV10 first steps from several poses in the DFT code, 3 runs (180 atoms): 949 to 1,166 s each on 8 vCPUs (AMD EPYC, Intel Xeon).", "r²SCAN+rVV10 relaxation, 3 runs (180 atoms): 316 to 675 s each on 8 vCPUs (AMD EPYC).", "r²SCAN+rVV10 single point, 2 runs (180 atoms): 275 to 417 s each on 16 vCPUs (AMD EPYC, Intel Xeon).", "rev-vdW-DF2 and RPBE single points (180 atoms): 129 s on 8 vCPUs (AMD EPYC).", "HSE06 single point (180 atoms): 1,095 s on 8 vCPUs (AMD EPYC).", "run in the DFT code that needed more memory: 419 s on 8 vCPUs (AMD EPYC).", "ωB97M-V single point (180 atoms): 2,049 s on 16 vCPUs (AMD EPYC)."]}